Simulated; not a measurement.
{"formula": "TiMn2", "space_group": "P6_3/mmc", "property": "surface energy and work function", "of": {"face": "(0 0 0 1)", "termination": "half a plane of Mn, with Ti at 0.55 Å beneath it as cut"}, "method": {"name": "r²SCAN on a slab", "program": "dft", "known_error": "In our r²SCAN tests on four faces of Fe and Ni, work functions were 0.25 to 1.0 eV too low, and Fe's mean surface energy matched measurement; other magnets' are untested."}, "notes": ["The slab was started in the crystal's magnetic order, and no other was tried at the face.", "The surface stress is rough: in our test on one face of a metal, it went from 0.8 to 1.9 N/m with the mesh and the thickness.", "The moments are sizes, for each element's outermost atoms, however deep those lie. Each is within a sphere whose radius is about 0.4 of its atom's shortest bond, so a change in that bond at the face changes the value by that alone.", "The cut leaves half of one plane on each side, and a face that ends in a whole plane can have very different values.", "The slab is bare and stoichiometric. A learned potential (PET-OMat) chose its cut and starting positions, from which r²SCAN relaxed it. A reconstruction may have been missed, and no other thickness was tried.", "The remaining notes are on the crystal's structure and ground state.", "r²SCAN can give a metal moments that are too large, or that the real one lacks, and can choose the wrong order."], "caution": "The crystal's structure or ground state is in some doubt; see the notes after the results.", "values": {"surface_energy_J_per_m2": 2.55, "work_function_eV": 3.36, "tensile_surface_stress_averaged_over_directions_N_per_m": -1.1, "outer_atoms_move_out_from_slab_middle_A": {"Mn": 0.05}, "moment_within_spheres_of_topmost_atoms_μB": {"Mn": 4.02, "Ti": 1.17}, "their_moment_within_spheres_in_the_crystal_μB": {"Mn": 2.81, "Ti": 0.49}}, "structure": {"cell": {"a": 4.985, "c": 7.91}, "sites": [["Ti", "4f", "1/3", "2/3", 0.0695], ["Mn", "2a", 0, 0, 0], ["Mn", "6h", 0.8277, 0.6554, 0.25]], "relaxed_in": "r²SCAN", "starting_structure": "a measured one from the Crystallography Open Database", "slab": {"atoms": 48, "thickness_A": 15.8, "surface_cell": {"a": 5.07, "b": 8.49, "gamma": 90.0}}}, "ground_state": {"method": "r²SCAN", "program": "dft", "energy_above_hull_meV_per_atom": 0, "magnetic_order": "antiferromagnetic"}, "notes_on_the_results": {"notes": ["The cut breaks 41.8 Ti–Mn (2.88 to 2.97 Å), 13.9 Mn–Mn (2.47 to 2.48 Å) and 13.9 Ti–Ti (2.88 to 3.18 Å) bonds per nm², for the two new faces together.", "Another cut of this face gives 2.58 J/m², as the mean of its two sides.", "The remaining notes are on the crystal's structure and ground state.", "Its volume ends 6% larger than in the measured structure from which it began, which is beyond the usual error.", "In its magnetic order, a distortion strains the crystal by up to 1.7% and shifts atoms by up to 0.09 Å, which is averaged out in the structure that is given."]}, "run_times": {"this_property": ["The learned potential PET-OMat, first guess at the structure, which DFT may not use (24 atoms): 14 s on 4 vCPUs (AMD EPYC).", "The learned potential PET-OMat, screening and relaxations of candidate slabs, 3 runs (at most 96 atoms): from 63 s (1 face) to 3.1 min (7 faces) on 16 vCPUs, summing to 5.6 min.", "r²SCAN relaxation in a fixed cell, 5 runs (spin-polarised, cell with vacuum): from 3.0 min (48 atoms, 40 k-points, 6 steps) to 18 min (72 atoms, 16 k-points, 10 steps) on 16 vCPUs (AMD EPYC), summing to 40 min.", "r²SCAN single point, 8 runs (spin-polarised): from 44 s (24 atoms, 693 k-points) to 13 min (72 atoms, 36 k-points, cell with vacuum) on 16 vCPUs (AMD EPYC), summing to 33 min.", "Together these used 21 vCPU-hours.", "These runs were for 5 cuts of its faces together."]}}